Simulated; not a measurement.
{"formula": "Ba2Rh2In", "space_group": "C2/c", "property": "orbital make-up of the electronic states", "method": {"name": "r²SCAN, with Löwdin's projections of the states", "program": "our DFT code", "known_error": "In our tests on 61 crystals, our DFT code and VASP agreed within 0.05 eV on a centre and 1 point on a share nine times in ten, but another choice of orbitals often changes a share by 10 to 60% of itself, and typically moves a centre by 0.1 eV, or by 0.3 for an early metal's d and 0.7 for a metal's p."}, "notes": ["Our DFT code projects the states on free atoms' orbitals, made orthogonal by Löwdin's method, and our own script averages over energy, so counts and shares are approximate.", "A shell's centre is the mean energy of the middle 80% of its filled states, over all its element's atoms, and its marks are the means around their 10% and 90% points. Its count includes its share of the bonds, so a formally empty shell has one too.", "Energies are from the Fermi level, and states are counted down to −12 eV, or −17 for Ba 5p, In 5s and In 5p. A shell may have gaps between its marks, so its centre is a mean and needn't be a level. Weight in a distant band can pull a mark far out, and the centre too.", "Densities of states are of both spins, and are converged to about 5%, except beside narrow peaks and in dips. Those at the Fermi level are averaged over about 0.1 eV, so beside a steep edge they take in its tail.", "The rest of the states lies in shells that aren't named, such as most elements' outer s, or in no orbital, as between the atoms. Most metals' empty p shells aren't projected on, so their neighbours' counts and shares take in part of that weight.", "The empty d shell of Ba is projected on for the shares, and not for the counts.", "The d shell of Ba is wide enough to take in part of the neighbours' states, so its weight at the Fermi level can be too high.", "These states are calculated without spin–orbit coupling, which would split Ba 5p and In 5p."], "structure": {"cell": {"a": 10.659, "b": 6.336, "c": 8.201, "beta": 103.44}, "sites": [["Ba", "8f", 0.1472, 0.1342, 0.1448], ["Rh", "8f", 0.1421, 0.3488, 0.5099], ["In", "4e", 0, 0.592, 0.25]], "relaxed_in": "r²SCAN", "starting_structure": "a calculated one, made by putting other elements into a structure from the Materials Project or the Crystallography Open Database and relaxing it with the learned potential PET-OMat"}, "values": {"filled_shells": {"Ba 5p": {"electrons_per_atom": 5.9, "centre_eV": -13.62, "lower_mark_eV": -14.1, "upper_mark_eV": -13.2}, "Rh 4d": {"electrons_per_atom": 8.7, "centre_eV": -1.77, "lower_mark_eV": -2.8, "upper_mark_eV": -0.8}, "In 5s": {"electrons_per_atom": 1.5, "centre_eV": -5.64, "lower_mark_eV": -6.3, "upper_mark_eV": -2.3}, "In 5p": {"electrons_per_atom": 2.3, "centre_eV": -2.18, "lower_mark_eV": -5.8, "upper_mark_eV": -0.6}}, "states_at_the_fermi_level_per_eV_per_atom": 0.49, "mean_states_per_eV_per_atom_in_ranges_from_the_fermi_level": {"−1.5 to 0 eV": 1.17, "−0.3 to 0 eV": 0.42, "0 to 0.3 eV": 0.58, "0 to 1.5 eV": 0.62}, "shares_at_the_fermi_level_percent": {"Rh 4d": 34, "Ba 5d": 25, "In 5p": 23, "In 5s": 2, "the rest": 16}, "states_at_the_fermi_level_per_eV_per_atom_of_its_element": {"Ba 5d": 0.31, "Rh 4d": 0.42, "In 5s": 0.046, "In 5p": 0.56}}, "ground_state": {"method": "r²SCAN", "program": "our DFT code", "energy_above_hull_meV_per_atom": 0, "magnetic_order": "none"}, "notes_on_the_results": {"notes": ["Within 1.5 eV of the Fermi level the density of states, per eV and atom and averaged over about 0.1 eV, is highest (2.89) at the lower end of that range. Within 1.5 eV of the Fermi level it is lowest (0.32) at +0.70 eV."]}, "run_times": {"this_property": ["Our DFT code, r²SCAN single point with density of states, 2 runs (10 atoms, 245 k-points, 1,296-point k-mesh for the density of states): 47 to 48 s each on 16 vCPUs (AMD EPYC).", "Of these, the runs added for the analysis of the shells (methods run: r²SCAN) used 13 vCPU-minutes.", "Of these, the runs added for the analysis of the Fermi level (methods run: r²SCAN) used 13 vCPU-minutes.", "A calculation may also rest on runs that weren't added for it."]}}